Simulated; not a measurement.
{"film": "amorphous InGaZnO₄ of low density (5.53 g/cm³)", "defect": "an oxygen vacancy", "method": "Plane-wave PAW DFT in VASP 6.6.1, with the potentials In_d, Ga_d_GW, Zn, O and H, at 450 eV, in a periodic amorphous cell of about 72 metal atoms, made self-consistent at the one k-point (¼, ¼, ¼). Each run begins with a rough one in PBEsol, which in a charged cell gives a BRMIX warning, as it starts from neutral atoms. Every run is a single point at a structure that r²SCAN relaxed in our DFT code, in a cell that a learned potential had quenched. A defect's structure is a minimum from a search about one site. It needn't be the lowest there, nor its charge the stable one. The cell has one defect for about 100 O, and a uniform background cancels any charge. Its O are matched to the perfect film's by the least movement, which also names any vacant site, and a distance from the defect is from the nearest of that site and its H. The O K edge is the absorption of X-rays by one O's 1s electron, in the dipole approximation, as the mean of three polarisations. The cell is made self-consistent, without spin, with a whole 1s electron or half of one taken from that O and from the cell, in the meta-GGA r²SCAN or LAK. With that density held, the empty levels are found at four special k-points. A line's energy is its level, plus the cost in total energy of the whole hole in the same functional, plus one constant for each method, which puts crystalline ZnO's highest peak at 537.6 eV, the median of seven published spectra, which span 1.1 eV. Lines are Gaussians, 1 eV wide at half height, and there are no vibrations or excitations of a second electron. Everything is for 528 to 548 eV. The edge is where the cross-section first reaches 0.25 Mb, the mean energy is weighted by it, and a peak is a maximum that stands out by 3% of the highest. An initial-state shift is the depth of r²SCAN's 1s level with no hole, less the mean in the perfect cell. For that, the levels of the half of the atoms that lie furthest from the defect are aligned with the perfect cell's. The O is the hydroxyl's, or at a vacancy the one within 4 Å whose level the vacancy changes most, up or down. It's compared with the O at the same site of the perfect film. A film's spectrum would be the mean over all its O. The initial-state shifts aren't corrected for the charged defect's periodic images or background. In, Ga and Zn count as bonded to O within 2.65, 2.35 and 2.5 Å, and to H within 2.45, 2.2 and 2.25, and H to O within 1.3.", "film's_making": "The film is modelled by 8 cubic, periodic and stoichiometric cells of 168 atoms, with no surface and no hydrogen of their own. A learned potential cooled each from a melt, at 10 K/ps from 1,900 to 700 K, in a swollen box that it then released, which left it less dense, with wider voids. r²SCAN relaxed the cells to zero pressure, though a cube keeps a shear stress of about 1 GPa, and aged them: it put a vacancy (neutral, and +2) or a proton at each O, or a hydride beside each metal atom, relaxed, undid that and relaxed again, and kept any form that was over 0.04 eV lower with no O–O or metal–metal bond. A wider search can still find lower ones. A sputtered or ALD film isn't made so, and its structure may differ.", "known_errors": "At three sites in r²SCAN with a whole hole, a 3×3×3 mesh in place of the four k-points changed the cross-section by 1% on average, and moved the edge and peaks by at most 0.1 eV, though a faint peak can come or go. No larger cell was tried, and no second code has repeated a spectrum.", "lab_check": "Six measured peaks of crystalline β-Ga₂O₃, In₂O₃ and Mg(OH)₂ were compared with our nearest ones. On the scale that we had fixed beforehand, from the highest peaks of ZnO and MgO, r²SCAN's with a whole hole were 1.0 eV off on average, or 30% of the peaks' spacing, which misses our bar of 15%. That matched different peaks of MgO, so after seeing the spectra we set the scale here on ZnO alone. On it the miss is 0.5 eV (15%) with a whole hole in either functional, which is no fresh test. Half a hole does as well on the oxides, but gives no separate first peak in the hydroxide. The heights weren't checked, and we found no measured spectrum of a film like these or of a defect.", "series": "O K edges: oxygen vacancies in amorphous InGaZnO₄ of low density (5.53 g/cm³)", "cell": {"name": "cell 4, site 114, from a later search", "atoms_with_no_defect": "In24 Ga24 Zn24 O96", "side_Å": 13.16, "film's_density_g/cm³": 5.53}, "charge": "+2", "metals_about_the_vacant_site_in_the_perfect_film": "InGaZn2", "atoms_within_4_Å_of_the_defect_or_described_below,_by_their_numbers_in_this_cell,_xyz_in_Å": "the vacant site: 0.00 0.00 0.00; O 147: 1.06 0.49 0.92; Zn 66: 0.08 -1.18 0.93; O 131: -1.62 1.55 0.10; Ga 24: -0.16 1.96 1.11; In 8: 1.58 -0.70 -1.61; O 118: -1.66 -1.80 -0.12; O 104: 1.30 -2.54 0.10; Ga 35: 2.96 0.47 1.04; Zn 71: -2.92 -0.75 -1.23; Zn 60: -1.77 2.13 -1.73; O 161: 2.07 1.21 -2.21; O 77: 3.27 -0.66 -0.33; O 98: -0.29 -2.26 2.53; O 120: 0.36 -1.02 -3.27; O 80: -2.26 0.44 -2.57; O 128: 0.65 3.38 0.30; O 156: -0.79 1.95 2.81; Zn 49: -2.14 -2.66 1.77; Ga 26: -1.45 -3.51 -0.96", "O": "atom 118", "is": "the most changed O within 4 Å", "neighbours_(and_how_many_O_each_metal_has)": "Ga at 1.91 Å (4 O), Zn at 1.98 Å (4 O), Zn at 2.12 Å (4 O), Zn at 2.13 Å (5 O)", "from_the_defect_Å": 2.46, "in_the_perfect_film": "Ga at 1.83 Å (4 O), Zn at 1.88 Å (4 O), Zn at 1.90 Å (5 O)", "moved_from_there_Å": 0.4, "initial-state_shift_in_r²SCAN_eV": 0.5, "of_which_the_change_from_the_perfect_film_eV": 0.89, "absorption_in_the_perfect_film": {"cross-section_in_Mb_at_every_0.5_eV_from_528_eV": {"r²SCAN, whole hole": "0.00 0.00 0.00 0.00 0.00 0.01 0.03 0.08 0.18 0.33 0.55 0.69 0.75 0.92 1.11 1.12 1.09 1.06 0.87 0.69 0.61 0.53 0.45 0.42 0.36 0.34 0.35 0.37 0.42 0.48 0.52 0.55 0.49 0.41 0.40 0.45 0.47 0.46 0.43 0.43 0.44", "r²SCAN, half a hole": "0.00 0.00 0.00 0.00 0.01 0.03 0.06 0.12 0.20 0.32 0.43 0.46 0.52 0.77 1.05 1.12 1.24 1.35 1.24 0.99 0.81 0.68 0.61 0.54 0.46 0.43 0.43 0.47 0.52 0.55 0.61 0.62 0.53 0.48 0.52 0.55 0.55 0.52 0.50 0.50 0.47", "LAK, whole hole": "0.00 0.00 0.00 0.00 0.00 0.01 0.04 0.10 0.21 0.40 0.62 0.71 0.76 0.92 1.04 1.05 1.08 1.04 0.83 0.67 0.59 0.49 0.41 0.37 0.33 0.32 0.33 0.35 0.40 0.45 0.49 0.52 0.48 0.41 0.41 0.44 0.46 0.46 0.44 0.43 0.43"}, "peaks_in_eV_(and_Mb)": {"r²SCAN, whole hole": "535.2 (1.14), 543.5 (0.55), 546.0 (0.47)", "r²SCAN, half a hole": "536.5 (1.35), 543.3 (0.63), 545.8 (0.55)", "LAK, whole hole": "536.1 (1.09), 543.5 (0.52)"}, "edge_eV": {"r²SCAN, whole hole": 532.27, "r²SCAN, half a hole": 532.23, "LAK, whole hole": 532.12}, "mean_energy_eV": {"r²SCAN, whole hole": 538.95, "r²SCAN, half a hole": 539.27, "LAK, whole hole": 538.87}}, "absorption_with_the_defect": {"cross-section_in_Mb_at_every_0.5_eV_from_528_eV": {"r²SCAN, whole hole": "0.00 0.00 0.00 0.00 0.00 0.00 0.01 0.07 0.22 0.46 0.71 0.99 1.21 1.15 0.96 0.94 1.05 0.97 0.76 0.65 0.63 0.63 0.61 0.51 0.39 0.38 0.42 0.43 0.42 0.41 0.40 0.41 0.41 0.37 0.34 0.31 0.30 0.30 0.30 0.35 0.41", "r²SCAN, half a hole": "0.00 0.00 0.00 0.00 0.00 0.01 0.06 0.14 0.27 0.41 0.55 0.80 1.05 1.10 1.08 1.17 1.29 1.22 1.02 0.85 0.79 0.85 0.84 0.65 0.53 0.54 0.56 0.55 0.54 0.52 0.49 0.50 0.49 0.45 0.40 0.36 0.35 0.32 0.37 0.44 0.45", "LAK, whole hole": "0.00 0.00 0.00 0.00 0.00 0.00 0.02 0.11 0.30 0.54 0.76 1.04 1.15 1.02 0.90 0.94 1.02 0.92 0.74 0.64 0.60 0.60 0.57 0.47 0.37 0.37 0.40 0.41 0.39 0.39 0.40 0.41 0.40 0.37 0.34 0.31 0.30 0.30 0.30 0.36 0.41"}, "peaks_in_eV_(and_Mb)": {"r²SCAN, whole hole": "534.1 (1.23), 536.1 (1.06), 541.4 (0.43)", "r²SCAN, half a hole": "536.1 (1.30), 538.7 (0.86)", "LAK, whole hole": "533.9 (1.16), 536.0 (1.02), 541.3 (0.41)"}, "edge_eV": {"r²SCAN, whole hole": 532.08, "r²SCAN, half a hole": 531.95, "LAK, whole hole": 531.9}, "mean_energy_eV": {"r²SCAN, whole hole": 538.3, "r²SCAN, half a hole": 538.6, "LAK, whole hole": 538.24}}, "change_from_the_perfect_film_eV": {"edge": {"r²SCAN, whole hole": -0.19, "r²SCAN, half a hole": -0.28, "LAK, whole hole": -0.22}, "mean energy": {"r²SCAN, whole hole": -0.66, "r²SCAN, half a hole": -0.68, "LAK, whole hole": -0.63}}, "run_times": ["r²SCAN ground state, with core levels and field gradients, in VASP, 2 runs (167 to 168 atoms): 605 to 760 s each on 16 vCPUs (AMD EPYC, Intel Xeon).", "r²SCAN single point with a core hole, and its absorption at that density, in VASP, 2 runs (167 to 168 atoms): 1,800 to 2,016 s each on 16 vCPUs (Intel Xeon).", "r²SCAN single point with half a core hole, and its absorption at that density, in VASP, 2 runs (167 to 168 atoms): 1,875 to 3,430 s each on 16 vCPUs (AMD EPYC, Intel Xeon).", "LAK single point with a core hole, and its absorption at that density, in VASP, 2 runs (167 to 168 atoms): 2,491 to 2,547 s each on 16 vCPUs (AMD EPYC, Intel Xeon).", "LAK ground state, with core levels and field gradients, in VASP, 2 runs (167 to 168 atoms): 904 to 1,238 s each on 16 vCPUs (AMD EPYC)."]}